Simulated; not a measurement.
{"series": "AlH3Cl* + Cu* → AlH2Cl* + CuH*, on the clean faces of conductors", "what_changes": "the face", "about": "These values are gathered from the members' own records, and the series may have further members that aren't given here. A pair of members is compared in the methods that have both. The methods disagree on it if two put it in opposite orders, each by more than any stated margin, and it's otherwise too close to tell if one is within that margin. Signs are counted likewise. A percentage is null where the mean size is within the margin. Agreement between methods doesn't show that they're right.", "quantities": [{"quantity": "the reaction's energy, in eV", "methods_and_checks": ["Plane-wave PAW DFT. rev-vdW-DF2 made the structures and vibrations, from starts that learned potentials proposed, and r²SCAN+rVV10, optB88-vdW and RPBE are single points on those structures. optB88-vdW is close kin to rev-vdW-DF2, so their agreement shows little, and RPBE has no dispersion, so it binds large fragments too weakly. A star marks what is adsorbed. Each fragment is alone in its cell on a clean face, where a film that grows is crowded and rough. Energies are electronic, with no zero-point energy unless they say so. Against 9 binding energies of H, O and small molecules on Ru, Rh and Ir, derived from measurements, the mean absolute error was 0.33 eV (29% of the mean size) in rev-vdW-DF2, 0.49 (43%) in r²SCAN+rVV10, 0.33 (29%) in optB88-vdW and 0.29 (25%) in RPBE. In rev-vdW-DF2, all of them were too strong. RPBE's error is mostly that of NH₃ and two alkanes, which it binds too weakly or not at all. In rev-vdW-DF2, 7 differences between them of over 0.2 eV (0.61 on average) were 25% off, and 100% had the right sign. So rev-vdW-DF2 missed our pass mark (0.2 eV and 25%, with differences under 50% off and 85% right in sign). Trends between faces are barely tested. No measured case had a halogen, a precursor or a large ligand, or was on Mo or a compound. In all 26 whole reactions that were checked against tabulated enthalpies (of metal halides, carbonyls and RuO₄), all four methods put the way from the gaseous precursor to the film too far uphill, by a mean 1.6 to 1.9 eV a molecule (47% to 57% of the mean size). Their spread doesn't show this error, and how it's shared among the steps is unknown."], "members": [{"member": "Cu(111)", "rev-vdW-DF2": 0.16, "r²SCAN+rVV10": 0.1, "optB88-vdW": 0.22, "RPBE": 0.2}, {"member": "η₂-CuAl(001)", "rev-vdW-DF2": -0.28, "r²SCAN+rVV10": -0.38, "optB88-vdW": -0.24, "RPBE": -0.31}, {"member": "θ-CuAl₂(001)", "note": "Cu* moves distant atoms of the slab by up to 0.63 Å, so its energy may include a change of the face itself.", "rev-vdW-DF2": 0.04, "r²SCAN+rVV10": 0.2, "optB88-vdW": 0.07, "RPBE": -0.18}, {"member": "θ-CuAl₂(101)", "rev-vdW-DF2": -0.22, "r²SCAN+rVV10": -0.25, "optB88-vdW": -0.19, "RPBE": -0.31}], "agreement": {"margin": 0.05, "all methods but RPBE": {"on_each_member's_sign": {"agree": 3, "disagree": 0, "too_close_to_tell": 1}, "on_each_pair's_order": {"agree": 4, "disagree": 1, "too_close_to_tell": 1}}, "all methods": {"on_each_member's_sign": {"agree": 3, "disagree": 1}, "on_each_pair's_order": {"agree": 4, "disagree": 1, "too_close_to_tell": 1}}, "r²SCAN+rVV10 against rev-vdW-DF2": {"on_each_member's_sign": {"agree": 3, "disagree": 0, "too_close_to_tell": 1}, "on_each_pair's_order": {"agree": 5, "disagree": 1}, "mean_difference": -0.0075, "mean_absolute_difference_as_percent_of_the_mean_size": 50.0, "mean_absolute_difference_in_changes_between_members_as_percent_of_their_mean_size": 51.3}, "optB88-vdW against rev-vdW-DF2": {"on_each_member's_sign": {"agree": 3, "disagree": 0, "too_close_to_tell": 1}, "on_each_pair's_order": {"agree": 5, "disagree": 0, "too_close_to_tell": 1}, "mean_difference": 0.04, "mean_absolute_difference_as_percent_of_the_mean_size": 22.9, "mean_absolute_difference_in_changes_between_members_as_percent_of_their_mean_size": 6.3}, "RPBE against rev-vdW-DF2": {"on_each_member's_sign": {"agree": 3, "disagree": 0, "too_close_to_tell": 1}, "on_each_pair's_order": {"agree": 5, "disagree": 0, "too_close_to_tell": 1}, "mean_difference": -0.075, "mean_absolute_difference_as_percent_of_the_mean_size": 54.3, "mean_absolute_difference_in_changes_between_members_as_percent_of_their_mean_size": 53.2}}}, {"quantity": "the barrier, as the rise from the reactants to the highest of them, the top and the products, in eV", "methods_and_checks": ["Plane-wave PAW DFT. rev-vdW-DF2 made the structures and vibrations, from starts that learned potentials proposed, and r²SCAN+rVV10, optB88-vdW and RPBE are single points on those structures. optB88-vdW is close kin to rev-vdW-DF2, so their agreement shows little, and RPBE has no dispersion, so it binds large fragments too weakly. A star marks what is adsorbed. Each fragment is alone in its cell on a clean face, where a film that grows is crowded and rough. Energies are electronic, with no zero-point energy unless they say so. Against 15 barriers of small molecules on Ru, Rh, Ir and NiAl, derived from measurements (three are those of functionals that match molecular beams, one of them RPBE), the mean absolute error was 0.41 eV (46% of the mean size) in rev-vdW-DF2, 0.50 (55%) in r²SCAN+rVV10, 0.35 (39%) in optB88-vdW and 0.16 (18%) in RPBE. On average rev-vdW-DF2 put the 7 from the gas 0.56 eV (77%) too low, the 5 splittings on the surface 0.29 eV (31%) too low and the 3 recombinations 0.28 eV (22%) too high. In rev-vdW-DF2, 29 differences between them of over 0.2 eV (0.87 on average) were 58% off, and 86% had the right sign. So rev-vdW-DF2 missed our pass mark (0.2 eV and 25%, with differences under 50% off and 85% right in sign). RPBE met it. Trends between faces are barely tested. No measured case had a halogen, a precursor or a large ligand, or was on Mo or a silicide. In all 26 whole reactions that were checked against tabulated enthalpies (of metal halides, carbonyls and RuO₄), all four methods put the way from the gaseous precursor to the film too far uphill, by a mean 1.6 to 1.9 eV a molecule (47% to 57% of the mean size). Their spread doesn't show this error, and how it's shared among the steps is unknown."], "members": [{"member": "Cu(111)", "rev-vdW-DF2": 0.24, "r²SCAN+rVV10": 0.19, "optB88-vdW": 0.29, "RPBE": 0.32}, {"member": "η₂-CuAl(001)", "note": "In DFT a rough band between a minimum of the reactants and one of the products showed no saddle above both, so the top is the highest minimum on it.", "rev-vdW-DF2": 0.43, "r²SCAN+rVV10": 0.3, "optB88-vdW": 0.54, "RPBE": 0.62}, {"member": "θ-CuAl₂(001)", "note": "Cu* moves distant atoms of the slab by up to 0.63 Å, so its energy may include a change of the face itself. On a rigid slab the saddle has no imaginary mode, so its lowest one is left out of the rates.", "rev-vdW-DF2": 0.26, "r²SCAN+rVV10": 0.38, "optB88-vdW": 0.27, "RPBE": 0.08}, {"member": "θ-CuAl₂(101)", "rev-vdW-DF2": 0.28, "r²SCAN+rVV10": 0.37, "optB88-vdW": 0.25, "RPBE": 0.18}], "agreement": {"margin": 0.05, "all methods but RPBE": {"on_each_member's_sign": {"agree": 4, "disagree": 0}, "on_each_pair's_order": {"agree": 1, "disagree": 2, "too_close_to_tell": 3}}, "all methods": {"on_each_member's_sign": {"agree": 4, "disagree": 0}, "on_each_pair's_order": {"agree": 1, "disagree": 4, "too_close_to_tell": 1}}, "r²SCAN+rVV10 against rev-vdW-DF2": {"on_each_member's_sign": {"agree": 4, "disagree": 0}, "on_each_pair's_order": {"agree": 1, "disagree": 2, "too_close_to_tell": 3}, "mean_difference": 0.0075, "mean_absolute_difference_as_percent_of_the_mean_size": 32.2, "mean_absolute_difference_in_changes_between_members_as_percent_of_their_mean_size": 150.8}, "optB88-vdW against rev-vdW-DF2": {"on_each_member's_sign": {"agree": 4, "disagree": 0}, "on_each_pair's_order": {"agree": 3, "disagree": 0, "too_close_to_tell": 3}, "mean_difference": 0.035, "mean_absolute_difference_as_percent_of_the_mean_size": 16.5, "mean_absolute_difference_in_changes_between_members_as_percent_of_their_mean_size": 78.0}, "RPBE against rev-vdW-DF2": {"on_each_member's_sign": {"agree": 4, "disagree": 0}, "on_each_pair's_order": {"agree": 3, "disagree": 0, "too_close_to_tell": 3}, "mean_difference": -0.0025, "mean_absolute_difference_as_percent_of_the_mean_size": 45.5, "mean_absolute_difference_in_changes_between_members_as_percent_of_their_mean_size": 218.6}}}]}